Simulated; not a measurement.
{"step": "TiI3* → TiI2* + I*", "face": "C54-TiSi₂(111)", "about": "Part of a network of reactions for the thermal atomic layer deposition of TiSi2 on itself. The slab was cut from the crystal at rev-vdW-DF2's lattice (a = 4.805, b = 8.267, c = 8.541 Å), and is 6.9 Å thick, with its lowest 42% of atoms held and Si outermost. In rev-vdW-DF2 it had the lowest surface energy of 26 endings of 9 low-index faces that aren't polar, each in its smallest cell, at chemical potentials midway between those of the film's equilibria with its two neighbouring solids. In rev-vdW-DF2's tests of this slab with Cl, CO and an adatom, a finer k-mesh than the energies' moved an energy of adsorption by up to 0.01 eV (1.1%), a wider cell (where the site was the same) by 0.006 eV (0.5%), and more held layers by 0.04 eV (3.5%), where the percentages are of those energies' mean size. The film is taken to be this form of the crystal, though it may grow in another, or be amorphous.", "method": "Plane-wave PAW DFT in our DFT code. rev-vdW-DF2 made the structures and vibrations, from starts that learned potentials proposed, and r²SCAN+rVV10, optB88-vdW and RPBE are single points on those structures. optB88-vdW is close kin to rev-vdW-DF2, so their agreement shows little, and RPBE has no dispersion, so it binds large fragments too weakly. A star marks what is adsorbed. Each fragment is alone in its cell on a clean face, where a film that grows is crowded and rough. Energies are electronic, with no zero-point energy unless they say so. The slab is Ti24Si48, with its lowest 30 atoms held, in a cell of 1.36 nm² by 22.5 Å, with a dipole correction. Its k-mesh is 2×2 shifted for structures and 3×3 for energies, which are extrapolated from a Gaussian smearing of 0.2 eV. Each energy had a search for lower electronic states. rev-vdW-DF2's also tested for a magnet, and the other methods have spin only where it found one. Wavenumbers are with the slab held still, so by the reduced mass the stretch of a bond to one of its atoms is too low, by up to about half where that atom is much the lighter. Reactants and products are each at their lowest found, and apart, from runs that aren't among those timed here. Atoms count as bonded within 1.22 times the sum of their covalent radii plus 0.1 Å, and hollows of different stacking aren't told apart.", "search": "The learned potential PET-MAD began 18 scans and 40 guesses with the bonds half made, and refined the lowest, which it also tried at 24 other places. Another learned potential climbed from 32 copies of the lowest tops. DFT tried 4 of the lowest paths, and a lower one may exist. Moves between sites and conformers are taken to be faster than the step. One calculator jumped between all these structures, which is the likely cause of any warning on its trajectory's energy.", "known_errors": ["Against 15 barriers of small molecules on Ru, Rh, Ir and NiAl, derived from measurements (three are those of functionals that match molecular beams, one of them RPBE), the mean absolute error was 0.41 eV (46% of the mean size) in rev-vdW-DF2, 0.50 (55%) in r²SCAN+rVV10, 0.35 (39%) in optB88-vdW and 0.16 (18%) in RPBE. On average rev-vdW-DF2 put the 7 from the gas 0.56 eV (77%) too low, the 5 splittings on the surface 0.29 eV (31%) too low and the 3 recombinations 0.28 eV (22%) too high. In rev-vdW-DF2, 29 differences between them of over 0.2 eV (0.87 on average) were 58% off, and 86% had the right sign. So rev-vdW-DF2 missed our pass mark (0.2 eV and 25%, with differences under 50% off and 85% right in sign). RPBE met it. Trends between faces are barely tested. No measured case had a halogen, a precursor or a large ligand, or was on Mo or a silicide.", "In all 26 whole reactions that were checked against tabulated enthalpies (of metal halides, carbonyls and RuO₄), all four methods put the way from the gaseous precursor to the film too far uphill, by a mean 1.6 to 1.9 eV a molecule (47% to 57% of the mean size). Their spread doesn't show this error, and how it's shared among the steps is unknown.", "A random 162 steps were searched again on PET-MAD alone, about three times as hard and from another seed. In rev-vdW-DF2 its top was over 0.1 eV lower (about 14% of a typical barrier) in 24, and that much higher in 11. Only 10 of the lower ones were converged saddles that lead to the products, and those were at most 0.5 eV lower.", "As a test of the program alone, VASP made r²SCAN+rVV10 single points on the same structures for 1099 steps of smaller fragments without spin. Its barriers differed from our DFT code's by a mean 0.004 eV (0.6% of their mean size), and by at most 0.03."], "outcome": "The top is a saddle that was converged on DFT's forces, with a negative curvature along its mode. DFT relaxations from its two sides gave the structures before and after it. Those could stop at 0.05 eV/Å, so either may be a shelf and no true minimum.", "top_above_the_reactants_eV": {"rev-vdW-DF2": 0.3, "r²SCAN+rVV10": 0.42, "optB88-vdW": 0.26, "RPBE": 0.18, "range": "0.24 eV, 83% of their mean size (0.16 eV without RPBE)"}, "reaction_energy_eV": {"rev-vdW-DF2": 0.09, "r²SCAN+rVV10": 0.16, "optB88-vdW": 0.04, "RPBE": -0.16, "range": "0.32 eV, 284% of their mean size (0.12 eV without RPBE)", "signs": "differ, but only by RPBE's"}, "rates": {"about": "By transition-state theory, at kT/h over the highest in free energy of the top and the two sides, with no tunnelling, diffusion or count of equivalent paths. Where two fragments meet, a constant is per site, and is to be multiplied by both coverages. The adsorbate's atoms vibrate harmonically on a rigid slab, with imaginary modes and those under 50 cm⁻¹ raised to that, which understates the entropy of what is loosely bound.", "°C": [200, 300, 400], "forward": {"rev-vdW-DF2_zero_point_change_to_the_top_eV": 0.0, "rev-vdW-DF2_prefactor_over_the_top_at_300_°C_per_s": "1.4e+12", "log10_rate_constant_per_s": {"rev-vdW-DF2": [9.0, 9.5, 9.9], "r²SCAN+rVV10": [7.6, 8.4, 9.0], "optB88-vdW": [9.4, 9.9, 10.2], "RPBE": [10.2, 10.5, 10.8], "range": [2.6, 2.1, 1.8], "range_without_RPBE": [1.8, 1.5, 1.2]}}, "backward": {"rev-vdW-DF2_zero_point_change_to_the_top_eV": -0.01, "rev-vdW-DF2_prefactor_over_the_top_at_300_°C_per_s": "2.0e+12", "log10_rate_constant_per_s": {"rev-vdW-DF2": [10.1, 10.5, 10.8], "r²SCAN+rVV10": [9.6, 10.1, 10.4], "optB88-vdW": [10.0, 10.4, 10.7], "RPBE": [8.7, 9.3, 9.8], "range": [1.4, 1.2, 1.0], "range_without_RPBE": [0.5, 0.4, 0.4]}}}, "in_rev-vdW-DF2": {"apart": {"TiI3*": "Ti to 4 Si and 2 Ti; I to 1 Ti (×2); I to 1 Si and 1 Ti", "TiI2*": "Ti to 4 Si and 1 Ti; I to 1 Ti", "I*": "I to 1 Si and 1 Ti"}, "along_the_path": {"before": {"eV_against_the_top_on_the_structures_mesh": -0.3, "parting_Ti1–I2_Å": 2.91, "bonded": "Ti to 4 Si and 2 Ti; I to 1 Si and 1 Ti; I to 1 Ti (×2)"}, "top": {"eV_against_the_top_on_the_structures_mesh": 0.0, "parting_Ti1–I2_Å": 3.91, "bonded": "Ti to 4 Si and 1 Ti; I to 1 Si and 1 Ti (×2)"}, "after": {"eV_against_the_top_on_the_structures_mesh": -0.01, "parting_Ti1–I2_Å": 4.26, "bonded": "Ti to 4 Si and 1 Ti; I to 1 Si and 1 Ti (×2)"}}, "at_the_top": {"bonds_to_the_slab_Å": {"Ti1–Si(s)": [2.59, 2.74, 2.83, 2.89], "Ti1–Ti(s)": [2.74], "I2–Ti(s)": [2.98], "I2–Si(s)": [3.12], "I4–Si(s)": [3.02], "I4–Ti(s)": [3.12]}, "own_bonds_Å": {"Ti1–I3": 2.62, "Ti1–I4": 2.81}, "bader_charge_e": -0.08, "bader_charges_e": {"Ti1": 1.23, "I2": -0.41, "I3": -0.47, "I4": -0.43}, "work_function_eV": {"clean": 4.68, "with_it": 5.03}, "d_band_centre_of_the_bonded_atoms_when_clean_eV": 1.1, "largest_move_of_a_slab_atom_Å": 0.13, "wavenumbers_cm-1": "9i 18 26 30 41 54 72 92 94 155 183 259", "structure_Å": "Ti1 0.00 0.00 0.87; I2 3.66 -0.87 1.95; I3 -0.92 -1.18 3.02; I4 0.76 2.46 1.99; Ti(s) -0.11 0.11 -1.87; Si(s) -1.12 -2.12 -0.64; Si(s) 1.79 1.63 -0.72; Si(s) 1.17 -2.33 0.02; Si(s) -1.94 1.49 0.02; Ti(s) 2.86 -0.64 -0.91; Si(s) 4.10 1.53 0.01; Ti(s) -0.20 3.16 -0.89"}}, "run_times": ["a search for a fragment's poses with the learned potential PET-MAD (76 atoms): 408 s on 16 vCPUs (AMD EPYC).", "a search for a step's saddles with the learned potential PET-MAD (76 atoms): 489 s on 16 vCPUs (AMD EPYC).", "rev-vdW-DF2 search for a saddle and its ends in our DFT code, with the learned potential PET-MAD choosing the steps, 2 runs (76 atoms): 394 to 813 s each on 16 vCPUs (AMD EPYC).", "rev-vdW-DF2 relaxation of a slab in our DFT code (72 atoms): 25 s on 16 vCPUs (AMD EPYC).", "rev-vdW-DF2 single point on a slab in our DFT code, with a search for lower electronic states, 3 runs (72 to 76 atoms): 15 to 340 s each on 16 vCPUs (AMD EPYC).", "r²SCAN+rVV10 single point on a slab in our DFT code, with a search for lower electronic states, 2 runs (72 to 76 atoms): 68 to 110 s each on 16 vCPUs (AMD EPYC).", "optB88-vdW single point on a slab in our DFT code, with a search for lower electronic states, 2 runs (72 to 76 atoms): 23 to 57 s each on 16 vCPUs (AMD EPYC).", "RPBE single point on a slab in our DFT code, with a search for lower electronic states, 2 runs (72 to 76 atoms): 31 to 46 s each on 16 vCPUs (AMD EPYC).", "searches for saddles and their ends with a learned potential, and not DFT (76 atoms): 22 s on one shared H100.", "rev-vdW-DF2 force constants of an adsorbate by finite differences in our DFT code (76 atoms): 367 s on 16 vCPUs (AMD EPYC)."]}